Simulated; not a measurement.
{"formula": "PbCO3", "space_group": "Pnma", "property": "relaxed structure and ground state", "method": {"name": "PBEsol", "program": "VASP 6.6.1", "in_general": "The crystal is relaxed with density functional theory in VASP, a plane-wave PAW code, using PBEsol, a GGA functional, with spin. DFT starts from a learned potential's guess (PET-MAD or PET-OMat) where that lies near the starting structure, and from the starting structure too where the guess goes far. A few collinear magnetic orders are tried wherever a moment survives, and the relaxation keeps the starting symmetry unless such an order lowers it. All this is at 0 K, for perfectly ordered crystals, without zero-point energy, spin–orbit coupling, a Hubbard U or long-range dispersion forces. VASP gives the energies, forces and stresses, and our own optimiser moves the atoms and the cell, with the stress corrected for the finite cutoff.", "caveats": ["Spin–orbit coupling, which is left out, may narrow this gap. In our tests on 186 insulators with lead, pooled over methods from PBE and r²SCAN to hybrids and G₀W₀, it took 0.3 eV off the gap in the median, and up to 1.4."]}, "values": {"volume_Å3_per_atom": 13.34, "density_g_per_cm3": 6.65, "formation_energy_eV_per_atom": -1.442, "band_gap_eV": 3.27, "least_direct_gap_eV": 3.34, "magnetic_order": "none"}, "structure": {"cell": {"a": 6.093, "b": 5.16, "c": 8.488}, "sites": [["Pb", "4c", 0.2464, 0.25, 0.0829], ["C", "4c", 0.0878, 0.25, 0.7396], ["O", "4c", 0.0966, 0.25, 0.5873], ["O", "8d", 0.0902, 0.033, 0.8161]], "relaxed_in": "PBEsol", "starting_structure": "a measured one from the Crystallography Open Database", "before_relaxation": {"space_group": "Pnma", "cell": {"a": 6.141, "b": 5.179, "c": 8.492}, "sites": [["Pb", "4c", 0.2456, 0.25, 0.083], ["C", "4c", 0.0872, 0.25, 0.7378], ["O", "4c", 0.0965, 0.25, 0.587], ["O", "8d", 0.0889, 0.0356, 0.814]]}}, "measured": ["Measured at an unlisted temperature: a = 6.141 Å, b = 5.179 Å and c = 8.492 Å (Chevrier et al., Zeitschrift für Kristallographie, 1992; COD 9008411). The relaxed volume is 1.2% smaller. In the measured cell, the relaxed fractional coordinates put every atom within 0.03 Å of its measured place."], "notes_on_the_results": {"notes": ["Relaxed PbCO₃: space group Pnma, 20 atoms in the primitive cell, 13.34 Å³ per atom, 6.65 g/cm³", "Neighbours: Pb has 9 O at 2.58 to 2.75 Å. C has 3 O at 1.29 Å. O1 has 1 C at 1.29 Å and 3 Pb (1 at 2.58 and 2 at 2.75 Å). O2 has 1 C at 1.29 Å and 3 Pb (1 at 2.65, 1 at 2.66 and 1 at 2.70 Å). The shortest Pb–C distance is 3.07 Å.", "Formation energy: −1.442 eV per atom, from fcc Pb (space group Fm-3m), graphite (space group P6_3/mmc) and O₂ molecules.", "Magnetism: no moments survive from a start with parallel spins.", "Band gap (PBEsol): 3.27 eV, indirect, from a point near k = (0, 0.26, 0) to Γ. The least direct gap is 3.34 eV, at Γ. Spin–orbit coupling, which is left out, may narrow this gap. In our tests on 186 insulators with lead, pooled over methods from PBE and r²SCAN to hybrids and G₀W₀, it took 0.3 eV off the gap in the median, and up to 1.4. Here k is in the reciprocal axes of the conventional cell."]}, "run_times": {"this_calculation": ["VASP, PBEsol single point (20 atoms, 24 k-points, spin-polarised, light settings): 52 s on 32 vCPUs (AMD EPYC).", "The learned potential PET-OMat, finite-difference Hessian to precondition DFT's relaxation, 2 runs (20 atoms): 8 to 10 s each on 4 vCPUs (AMD EPYC).", "VASP, PBEsol relaxation, 2 runs (20 atoms): 1.8 min (24 k-points, 4 steps) and 2.5 min (72 k-points, 3 steps) on 32 vCPUs (AMD EPYC).", "VASP, PBEsol single point with band energies (20 atoms, 36 k-points, bands at 87 k-points): 2.1 min on 32 vCPUs (AMD EPYC).", "Together these used 3.9 vCPU-hours."]}}